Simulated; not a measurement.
{"formula": "C12H12Ho2N2O16", "space_group": "P-1", "property": "effective masses", "method": {"name": "r²SCAN+rVV10 without spin–orbit coupling or phonons, as the bare bands' conductivity masses, averaged over each edge's carriers at 300 K", "program": "Our DFT code and BoltzTraP2 26.3.1"}, "notes": ["A carrier's mass is the harmonic mean over directions.", "The distance to the next band is the least at one k-point, among the states within 0.1 eV of the edge.", "Real 4f levels, which are left out, can lie within the gap, and then take the place of a band edge.", "Values are capped at 50 mₑ. A heavier mass is only rough, and the interpolation's noise can make it far too light.", "Coordinates of k are in the reciprocal axes of the conventional cell.", "The remaining notes are on the crystal's structure and ground state.", "Ho is calculated as trivalent, with its 4f electrons held in the core, so their moment and levels are left out. Its PAW file is pslibrary's, regenerated with an added f projector that was set by agreement with VASP.", "The gap in r²SCAN+rVV10 is usually too narrow, but the 4f levels that are left out, above all Pr's and Tb's, can really lie inside a wide gap, and make the real one narrower still."], "caution": "Some of these results are doubtful; see the notes after them.", "values": {"electron_mass_mₑ": 8.5, "electron_masses_by_direction_mₑ": {"along b": 2.9, "at 4° from the normal to the bc plane": "over 50", "at 7° from c": "over 50"}, "electron_density_of_states_mass_mₑ": 13, "effective_density_of_conduction_states_at_300_K_per_cm3": 1.2e+21, "conduction_bottom_at": "Γ", "distance_to_the_next_conduction_band_eV": 0.22, "hole_mass_mₑ": 7.3, "hole_masses_by_direction_mₑ": {"at 20° from [1−10]": 4.8, "at 24° from a": 6.6, "at 10° from the normal to the ab plane": 20}, "hole_density_of_states_mass_mₑ": 7.4, "effective_density_of_valence_states_at_300_K_per_cm3": 5.1e+20, "valence_top_at": "zone-boundary point k = (0, 0, 0.5)", "distance_to_the_next_valence_band_eV": 0.07}, "structure": {"cell": {"a": 6.594, "b": 7.737, "c": 9.092, "alpha": 95.58, "beta": 111.93, "gamma": 94.37}, "sites": [["N", "2i", 0.0686, 0.376, 0.4104], ["H", "2i", 0.0164, 0.8244, 0.7823], ["H", "2i", 0.0385, 0.778, 0.4505], ["H", "2i", 0.0665, 0.4348, 0.9071], ["H", "2i", 0.1057, 0.2384, 0.8862], ["H", "2i", 0.2444, 0.2954, 0.2736], ["H", "2i", 0.2472, 0.7386, 0.6288], ["Ho", "2i", 0.3799, 0.7657, 0.2153], ["C", "2i", 0.0971, 0.6784, 0.5286], ["C", "2i", 0.1285, 0.2375, 0.3203], ["C", "2i", 0.1632, 0.5394, 0.4349], ["C", "2i", 0.2384, 0.0997, 0.4216], ["C", "2i", 0.3893, 0.0367, 0.9833], ["C", "2i", 0.4168, 0.5301, 0.9243], ["O", "2i", -0.0027, 0.6838, 0.0967], ["O", "2i", 0.2437, 0.956, 0.3485], ["O", "2i", 0.2796, 0.9904, 0.0616], ["O", "2i", 0.3044, 0.5832, 0.3802], ["O", "2i", 0.2825, 0.6267, 0.9465], ["O", "2i", 0.3147, 0.1365, 0.5713], ["O", "2i", 0.3372, 0.1387, 0.8788], ["O", "2i", 0.425, 0.4757, 0.7931]], "relaxed_in": "r²SCAN+rVV10", "starting_structure": "a measured one from the Crystallography Open Database"}, "ground_state": {"method": "r²SCAN+rVV10", "program": "our DFT code", "energy_above_hull_meV_per_atom": 121, "magnetic_order_without_4f_moments": "none"}, "notes_on_the_results": {"notes": ["The conduction band comes within 0.02 eV of its bottom at the zone-boundary point k = (0, 0, 0.5) too.", "Electrons, whose edge lies at Γ: 2.90 mₑ along b, 230 at 4° from the normal to the bc plane and 410 at 7° from c, with a harmonic mean of 8.52. Their band comes within 0.02 eV of that edge at the zone-boundary point k = (0, 0, 0.5), where the gap counts as direct. Their density-of-states mass, with all bands and valleys, is 13.1 mₑ. At the edge's own wavevector, the next band lies 0.43 eV higher. Among the states within 0.1 eV of the edge, that vertical distance falls to about 0.22 eV.", "HSE06 puts the valence top at Γ, so the holes' masses may differ from these."], "on_the_method": {"known_error": "We have no test on bands as narrow as its electrons' and holes', whose masses depend strongly on the functional, and whose real carriers often hop as small polarons."}}, "run_times": {"this_property": ["Our DFT code, r²SCAN+rVV10 single point with band energies, 6 runs (44 atoms, 32 k-points): from 10 s (bands at 1 k-point) to 63 s (bands at 320 k-points) on 16 vCPUs (AMD EPYC), summing to 2.9 min.", "BoltzTraP2, band interpolation and Boltzmann transport (44 atoms, 7 bands, 344 irreducible k-points): 9 s on 4 vCPUs (Intel Xeon).", "Together these used 47 vCPU-minutes."]}}